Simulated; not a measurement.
{"formula": "AgMn5Br12", "space_group": "C2/m", "property": "altermagnetism and spin splitting", "method": {"name": "r²SCAN+U+rVV10 (U = 1.7 eV on Mn)", "program": "dft", "known_error": "Its classing of a given order agreed with a second analysis for all 137 antiferromagnets in our tests, so it is as sure as the calculated order and structure."}, "notes": ["The remaining notes are on the crystal's structure and ground state.", "In our tests on five chlorides and bromides, the gap in r²SCAN with a U was up to 1.5 eV too narrow.", "r²SCAN+U+rVV10 can choose the wrong magnetic order, or give one to a crystal that really has none."], "caution": "The crystal's structure or ground state is in some doubt; see the notes after the results.", "values": {"is_altermagnet": false, "largest_spin_moment_within_a_sphere_μB": 4.55}, "structure": {"cell": {"a": 6.637, "b": 11.681, "c": 12.641, "beta": 81.07}, "sites": [["Ag", "2a", 0, 0, 0], ["Mn", "2d", 0, 0.5, 0.5], ["Mn", "4g", 0, 0.3277, 0], ["Mn", "4h", 0, 0.167, 0.5], ["Br", "4i", 0.1302, 0, 0.6213], ["Br", "4i", 0.2912, 0, 0.118], ["Br", "8j", 0.1304, 0.3336, 0.6214], ["Br", "8j", 0.2171, 0.1726, 0.8745]], "relaxed_in": "r²SCAN+U+rVV10 (U = 1.7 eV on Mn)", "starting_structure": "a calculated one from the Alexandria database"}, "ground_state": {"method": "r²SCAN+U+rVV10", "program": "dft", "energy_above_hull_meV_per_atom": 11, "magnetic_order": "antiferromagnetic"}, "notes_on_the_results": {"notes": ["In the calculated order, spins are opposed in all of the Mn2–Mn2 pairs at 3.78 Å and in all of the Mn3–Mn3 pairs at 3.84 Å. An element's sites are numbered as they come in the structure. The real crystal's pattern can be another.", "It isn't an altermagnet, since a translation takes one spin's atoms to the other's, which makes the two spins' bands the same at every k-point. None of the orders that were searched is one.", "The remaining notes are on the crystal's structure and ground state.", "The crystal's relaxation moved far from the starting structure."]}}